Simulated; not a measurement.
{"formula": "Ba2MgMoO6", "space_group": "Fm-3m", "property": "point defect", "of": {"defect": "K on Ba's site"}, "method": {"name": "HSE06 supercell at one k-point, with the atoms held where r²SCAN left them after a search in PBEsol, and corrected for its size", "program": "VASP 6.6.1, with our DFT code for the band gap and the permittivities, and pydefect 0.10.1 for the correction", "known_error": "Only two deep acceptors' levels were checked, which were 0.06 and 0.13 eV deeper than measured; it binds localised holes less deeply than our study in r²SCAN, by up to 2 eV in the widest gaps."}, "notes": ["Charges from +1 to −1 were calculated, in a supercell of 60 atoms whose images lie 9.9 Å apart. There, at one mean-value k-point, away from Γ, VASP relaxed ten defect structures with PBEsol, and then, with r²SCAN, the best at each charge that the defect held. A relaxation stops, often at its first step in the second functional, once it is predicted to gain under 4 meV more in the first or 8 meV in the second, and that gain is counted. One that runs out of steps may have up to 50 meV left. The size correction (after Kumagai and Oba) uses a static permittivity of 23.", "This K has no valence electron left to give once the defect's charge is −1, so at +1 the further holes are on the host's atoms. Only the nearest neighbours are listed, so longer bonds may be left out.", "The remaining notes are on the crystal's structure and ground state.", "The gap in r²SCAN is typically 20 to 30% too narrow, by our tests."], "caution": "Some of these results are doubtful; see the notes after them.", "values": {"host_band_gap_eV": 3.46, "stable_charges": [1, 0, -1], "transition_levels": [{"charges": "+1/0", "above_valence_band_eV": 0.6, "below_conduction_band_eV": 2.86}, {"charges": "0/-1", "above_valence_band_eV": 0.64, "below_conduction_band_eV": 2.82}]}, "structure": {"cell": {"a": 8.098}, "sites": [["Ba", "8c", 0.25, 0.25, 0.25], ["Mg", "4a", 0, 0, 0], ["Mo", "4b", 0.5, 0.5, 0.5], ["O", "24e", 0.2618, 0, 0]], "relaxed_in": "r²SCAN", "starting_structure": "a calculated one from the Materials Cloud three-dimensional crystals database, as copied in the data set Massive Atomic Diversity"}, "ground_state": {"method": "r²SCAN", "program": "our DFT code", "energy_above_hull_meV_per_atom": 0, "magnetic_order": "none"}, "notes_on_the_results": {"notes": ["VASP then ran HSE06 on three of the defect's structures and on the perfect cell, with the atoms held. Those are the states that were stable in r²SCAN or might become so, and the hybrid hasn't tested any other charge. The valence-band top is the perfect cell's highest level, moved by r²SCAN's step from its k-point to the true top, and the gap of 3.5 eV is HSE06's by our DFT code.", "As the Fermi level rises through the gap, the defect's charge goes from +1 to 0, then −1. (+1/0) lies 0.60 eV above the valence-band top and 2.86 eV below the conduction-band bottom. (0/−1) lies 0.64 eV above the valence-band top and 2.82 eV below the conduction-band bottom.", "Counting from the valence-band top, the study from r²SCAN's energies, in the same gap, has (+1/0) unsettled at 0.13 eV; (0/−1) at 0.75 eV. That study's energy at a charge of 0 isn't plain r²SCAN's, whose self-interaction tends to spread a carrier. The trapped hole's energy is taken from its orbital, as calculated in the same structure without that carrier.", "At a charge of −1, it has 12 O at 2.89 Å, 4 Mg at 3.49 Å and 4 Mo at 3.48 Å, where Ba had 12 O at 2.86 Å, 4 Mg at 3.51 Å and 4 Mo at 3.51 Å. At a charge of 0, with one unpaired electron and 72% of the atoms' spin on one O, it has 12 O at 2.85 to 2.91 Å, 3 Mo at 3.47 Å and 1 Mg at 3.47 Å, where Ba had 12 O at 2.86 Å, 1 Mg at 3.51 Å and 3 Mo at 3.51 Å. At a charge of +1, it has 11 O at 2.51 to 3.00 Å, where Ba had 12 O at 2.86 Å (of which 1 O is now 3.13 Å away), and one O atom has moved 1.1 Å off its site, and two O have formed a bond of 1.52 Å.", "With self-interaction taken out, the study in r²SCAN traps a hole 0.75 eV from the valence-band top, at a charge of 0. Methods can differ by half an eV or more on such a carrier, even on one structure.", "The charge 0 is stable by only 0.02 eV, which is within this method's error, so it may not be stable at all. In the study in r²SCAN, the last hole at a charge of +1 is bound hardly more deeply, if at all, than one that traps itself in the perfect crystal, which gains 0.47 eV with its self-interaction avoided. So it may belong or pass to the host, and that charge may not be stable. In such a compound of Mo, HSE06's gap may be too wide as well as too narrow, and the levels' depths err with it."]}, "run_times": {"this_property": ["Our DFT code, r²SCAN single point (10 atoms, 4×4×4 k-mesh): 5 s on 4 vCPUs (AMD EPYC).", "Our DFT code, HSE06 single point (10 atoms, 4×4×4 k-mesh): 8 s on 16 vCPUs (AMD EPYC).", "Our DFT code, r²SCAN single point with band energies (10 atoms, 5×5×5 k-mesh, bands at 4 k-points): 6 s on 4 vCPUs (Intel Xeon).", "Our DFT code, r²SCAN DFPT Γ-point phonons, permittivity and Born charges with their ground state (10 atoms, 5×5×5 k-mesh, further k-points of its own for the field's response): 22 s on 16 vCPUs (Intel Xeon).", "pydefect, finite-size charge corrections, 15 runs: 2 s each on 4 vCPUs, summing to 30 s.", "Its runs, timed or not, include those on the perfect crystal, and the semilocal search for the defect's structures."]}}